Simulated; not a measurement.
{"formula": "Na2MnHf2Se6", "space_group": "C2/m", "property": "altermagnetism and spin splitting", "method": {"name": "r²SCAN+rVV10", "program": "dft", "known_error": "Its classing of a given order agreed with a second analysis for all 137 antiferromagnets in our tests, so it is as sure as the calculated order and structure."}, "notes": ["These values belong to the calculated collinear order, which may well not be the real one, and another order would have others.", "The values leave out spin–orbit coupling.", "The remaining notes are on the crystal's structure and ground state.", "Without a U, the gap in r²SCAN+rVV10 of a compound with moments on an open d shell can be several times too narrow.", "r²SCAN+rVV10 can choose the wrong magnetic order, or give one to a crystal that really has none."], "values": {"is_altermagnet": false, "largest_spin_moment_within_a_sphere_μB": 4.41}, "structure": {"cell": {"a": 6.628, "b": 11.546, "c": 7.258, "beta": 107.56}, "sites": [["Na", "4g", 0, 0.164, 0], ["Mn", "2c", 0, 0, 0.5], ["Hf", "4h", 0, 0.3329, 0.5], ["Se", "4i", 0.2676, 0, 0.2807], ["Se", "8j", 0.2427, 0.1693, 0.7203]], "relaxed_in": "r²SCAN+rVV10", "starting_structure": "a calculated one from the Alexandria database"}, "ground_state": {"method": "r²SCAN+rVV10", "program": "dft", "energy_above_hull_meV_per_atom": 7, "magnetic_order": "antiferromagnetic"}, "notes_on_the_results": {"notes": ["In the calculated order, spins are opposed in all of the Mn–Mn pairs at 6.63 Å and in half at 6.66 Å. The real crystal's pattern can be another.", "It isn't an altermagnet, since a translation takes one spin's atoms to the other's, which makes the two spins' bands the same at every k-point. None of the orders that were searched is one."]}}